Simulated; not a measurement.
{"formula": "Au3AlBi", "space_group": "P-1", "property": "band gap", "method": {"name": "HSE06, without phonons or spin–orbit coupling, but for the values that name the coupling", "program": "dft", "known_error": "In our tests HSE06 closed several narrow gaps, of up to 0.3 eV, and an optical one of 0.75 eV. A zero can also be false where the real crystal has a lower symmetry."}, "values": {"band_gap_eV": 0.0, "band_gap_with_spin_orbit_eV": 0.0}, "structure": {"cell": {"a": 5.284, "b": 6.669, "c": 6.732, "alpha": 63.93, "beta": 85.07, "gamma": 81.08}, "sites": [["Au", "1a", 0, 0, 0], ["Au", "1g", 0, 0.5, 0.5], ["Au", "2i", 0.0128, 0.1935, 0.301], ["Au", "2i", 0.3415, 0.5754, 0.1347], ["Al", "2i", 0.1889, 0.3799, 0.9013], ["Bi", "2i", 0.4421, 0.8101, 0.3871]], "relaxed_in": "r²SCAN", "starting_structure": "a calculated one from the Alexandria database"}, "ground_state": {"method": "r²SCAN", "program": "dft", "energy_above_hull_meV_per_atom": 100, "band_gap_eV": 0.0, "band_gap_with_spin_orbit_eV": 0.0, "magnetic_order": "none"}, "notes_on_the_results": {"notes": ["When HSE06 is made self-consistent with spin–orbit coupling, there is still no gap."]}, "run_times": {"this_property": ["HSE06 single point with band energies (10 atoms, 80 k-points, bands at 8 k-points): 75 s on 16 vCPUs (Intel Xeon).", "r²SCAN+SOC single point with band energies (10 atoms, 140 k-points, with a search for the band edges over many further k-points): 69 s on 16 vCPUs (Intel Xeon).", "HSE06+SOC single point with band energies (10 atoms, 80 k-points, bands at 4 k-points): 6.8 min on 32 vCPUs (Intel Xeon).", "Together these used 4.3 vCPU-hours."]}}